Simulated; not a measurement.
{"formula": "Er5Si3C", "space_group": "P6_3/mcm", "property": "electric field gradients and quadrupole couplings", "method": {"name": "r²SCAN", "program": "our DFT code", "known_error": "In our tests on 74 crystals, 83 quadrupole couplings of various elements lay typically 10% from the measured ones, and within 25% four times in five, though small ones can be far off."}, "notes": ["The gradients are for atoms at rest. Vzz is the tensor's principal value of largest size. A site's number counts its element's sites in the structure's order.", "In our tests on five metals of lanthanides with 4f in the core, each relaxed in both codes, our DFT code's and VASP's gradients at atoms other than the lanthanide and Pt differed by up to a quarter, and small ones and their asymmetries by more.", "The remaining notes are on the crystal's structure and ground state.", "Er is calculated as trivalent, with its 4f electrons held in the core, so their moment and levels are left out. Its PAW file is pslibrary's, regenerated with an added f projector that was set by agreement with VASP."], "caution": "Some of these results are doubtful; see the notes after them.", "values": {"sites": {"Er1": {"Vzz_1e21_V_per_m2": null}, "Er2": {"Vzz_1e21_V_per_m2": null}, "Si": {"Vzz_1e21_V_per_m2": 3.92, "asymmetry": 0.24}, "C": {"Vzz_1e21_V_per_m2": -1.18, "asymmetry": 0.0, "Vzz_axis": "along c"}}}, "structure": {"cell": {"a": 8.328, "c": 6.358}, "sites": [["Er", "4d", "1/3", "2/3", 0], ["Er", "6g", 0.2214, 0, 0.25], ["Si", "6g", 0.5892, 0, 0.25], ["C", "2b", 0, 0, 0]], "relaxed_in": "r²SCAN", "starting_structure": "a calculated one from the Materials Project"}, "ground_state": {"method": "r²SCAN", "program": "our DFT code", "energy_above_hull_meV_per_atom": 37, "magnetic_order_without_4f_moments": "none"}, "notes_on_the_results": {"notes": ["In 10²¹ V/m², Vzz comes out as −1.6 (asymmetry 0.00) at Er1 and −14.2 (asymmetry 0.16) at Er2. That isn't given as a value, since the 4f electrons are frozen as a round shell, which leaves out their own gradient.", "By Löwdin's projections, C's p orbital along the axis of Vzz holds 1.16 electrons, and the two across it 1.11 each on average. These counts move charge from anions to cations, so they compare only between sites with like neighbours, and to about 0.03 electron. In our tests an imbalance of under 0.2 electron followed the gradient poorly.", "At Si, a coarser mesh of k-points may change the gradient by up to a quarter, or by 0.04 × 10²¹ V/m² where it is small."]}, "run_times": {"this_property": ["Our DFT code, r²SCAN single point with electric field gradients (18 atoms, 640 k-points): 15 s on 16 vCPUs (AMD EPYC).", "Our DFT code, r²SCAN single point with electric field gradients (18 atoms, 288 k-points): 26 s on 4 vCPUs (AMD EPYC).", "Our DFT code, r²SCAN single point (18 atoms, 288 k-points): 39 s on 4 vCPUs (AMD EPYC).", "Together these used 8.3 vCPU-minutes."]}}